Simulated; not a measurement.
{"material": "amorphous SiO₂/largely crystalline HfO₂ with an oxide layer of 50% Al and 50% P", "family": "dipole layers between amorphous silica and largely crystalline hafnia", "design": {"dopant": "P", "codopant": "Al", "share": 50}, "added_cations_1e14_per_cm2": {"Al": 3.63, "P": 3.63}, "method": "Learned potentials made this structure. NEP89 quenched the two films, and PET-MAD relaxed them, and then, with every mass set to 25 u, melted the middle of the stack at 5000 K, held it at 3200 K for 4.5 ps, cooled it to 1400 K in 9 ps and then to 100 K, and relaxed it. r²SCAN at 500 eV (PAW, Γ point, dipole correction) then relaxed it for up to 12 steps, towards 0.12 eV/Å. Atoms tagged 0 stayed where the potentials put them, and those tagged 2 moved as one body. The undoped stacks' and crystalline oxides' values were calculated beforehand in the DFT code, with the same PAW files. A threshold shift is the vacuum step of a blank, which is the same stack with a layer of HfO₂, less this stack's. In trials with P alone, no chain of bonds joined the silica to the hafnia in 3 of 16 cells. The shift of such a cell is that of two separate faces with the oxide between them, and not of a bonded gate stack.", "check_against_measurements": "This method missed its check: for six elements, differences between mean shifts were 0.32 V off, where 0.25 was allowed and predicting no change gives 0.44. That supports a large change's direction, and not its size. The other quantities are unchecked. Measured with Al alone, in other stacks: +40 mV for each 10¹⁴/cm² (Suarez-Segovia et al., IEEE Electron Device Letters), and +0.12 V for 0.56 nm of its oxide (Zheng et al., IEEE Transactions on Electron Devices, 2022). No measured shift was compared for P.", "limits": "There is no silicon channel, gate metal or fixed charge, and the layer was put at the interface by hand. The potentials have no explicit long-range electrostatics. PET-MAD's energies favour large dipoles more than r²SCAN's do, so it probably exaggerates differences between layers. The slab's free faces can set its gap. The melt's height is fixed by an assumed volume for each oxide, which the added thickness mostly repeats.", "note": "This is one small glass. Its step scatters from glass to glass by 0.6 to 1.2 V, depending on the layer, so only the mean of many is a prediction. A state's shares are as the DFT code divides it among the atoms, and another division would give other shares.", "zero_of_the_shifts": "The blank only adds HfO₂ to HfO₂, which should shift nothing, yet its vacuum step lies 0.26 ± 0.05 V from that of the stack with no layer, for an unknown cause. So the zero of these shifts is unsure by about that much, and those from the blank were mostly more negative than the measured ones. This layer's mean shift is negative from the blank and positive from the stack with no layer, so the calculation doesn't show which way it moves a threshold.", "threshold_shift_of_all_cells_V": {"mean": -0.025, "standard_error": 0.11, "cells": 124, "mean_from_the_stack_with_no_layer": 0.246}, "r2SCAN": {"vacuum_step_hafnia_less_silica_eV": -0.497, "slab_gap_eV": 4.182, "highest_filled_state_shares": {"O": 0.96, "Si": 0.0, "Hf": 0.04, "P": 0.0, "Al": 0.0}, "lowest_empty_state_shares": {"O": 0.39, "Si": 0.0, "Hf": 0.6, "P": 0.0, "Al": 0.0}, "threshold_shift_V": -0.793, "largest_force_left_eV_per_angstrom": 0.142, "dopants": {"Al": {"effective_coordination_number": 3.86, "oxygen_bond_angstrom": 1.758, "share_of_its_oxygens_on_Si": 0.18, "share_of_its_oxygens_on_Hf": 0.45}, "P": {"effective_coordination_number": 3.98, "oxygen_bond_angstrom": 1.527, "share_of_its_oxygens_on_Si": 0.12, "share_of_its_oxygens_on_Hf": 0.69}}, "Si_O_Si_bridges": 45, "oxygens_on_one_Si": 6, "O_O_bonds": 0}, "structure_from_the_learned_potentials": {"cell_angstrom": [10.5, 10.5, 30.0], "elements": "O Si O Si O O O Si Si Si Si O O O O O O O Si O O O O O O O O Si Si O O O Si Si Si Si O O O O O Si O Si Si O O Si O O O Si Si Si O O Si O O O O O O O O O O Si Si O O Si O O O Hf Hf O O O O Hf Hf O O Hf O O O Hf Hf O Hf O O O O O O Hf Hf Hf O Hf Hf O O O O O O O O O Hf Hf Hf O O O O Hf Hf O O O Hf O O Hf O Hf Hf O Hf O O O O Hf O O O O P Al O O O O O O Al P O O P O O O O O Al O P O Al O", "tags": "000111001000100001110011001000101100001100001110000111111100111110111110122111221122221221111121112222111211111111122221222222111121212122122222111111111111111111111111", "positions_angstrom": [[5.39, 8.342, 6.107], [2.246, 3.444, 6.191], [2.34, 6.485, 8.175], [3.627, 9.056, 11.117], [9.114, 5.102, 10.957], [5.859, 9.599, 13.889], [1.194, 2.421, 5.473], [0.856, 8.887, 6.689], [8.903, 4.001, 9.794], [4.861, 2.137, 6.805], [2.404, 6.354, 6.546], [0.125, 1.775, 7.798], [9.966, 7.088, 12.241], [1.341, 10.381, 6.252], [5.27, 7.155, 8.422], [6.27, 3.005, 6.817], [5.158, 4.375, 8.666], [2.442, 2.55, 12.267], [2.225, 1.229, 11.336], [5.377, 6.869, 13.319], [3.773, 2.955, 5.898], [7.704, 4.504, 8.701], [8.161, 8.135, 16.211], [1.409, 0.236, 12.367], [3.962, 6.274, 6.177], [1.108, 8.76, 8.287], [3.383, 3.773, 10.32], [6.443, 4.4, 7.67], [5.823, 9.786, 6.721], [7.312, 9.922, 6.132], [7.31, 0.255, 10.341], [1.628, 7.661, 5.951], [4.862, 5.358, 13.791], [7.106, 1.686, 11.05], [0.986, 2.712, 8.778], [5.941, 8.342, 9.278], [6.418, 5.698, 6.678], [5.719, 9.681, 8.349], [3.4, 0.179, 10.899], [2.515, 8.143, 10.353], [4.353, 1.982, 8.356], [0.433, 1.247, 6.295], [5.031, 0.62, 6.247], [8.786, 10.09, 6.684], [9.472, 8.626, 12.228], [5.1, 8.602, 10.621], [3.647, 8.762, 12.711], [1.553, 7.498, 9.188], [9.752, 8.802, 6.421], [9.444, 0.815, 5.833], [1.853, 4.984, 5.856], [2.69, 4.104, 11.774], [10.496, 5.913, 11.235], [4.835, 8.329, 13.746], [10.428, 9.204, 13.426], [0.247, 1.015, 14.4], [7.288, 10.327, 13.562], [5.727, 2.449, 10.59], [0.121, 3.906, 9.426], [8.699, 10.322, 8.3], [7.53, 8.255, 9.57], [6.167, 4.405, 13.795], [1.912, 9.703, 14.721], [0.361, 6.701, 9.869], [1.485, 1.715, 9.983], [2.088, 3.343, 7.79], [1.302, 5.012, 11.704], [8.341, 9.679, 9.733], [4.645, 3.106, 9.533], [8.345, 2.642, 10.521], [7.135, 1.204, 12.632], [5.295, 6.881, 6.821], [3.738, 0.395, 16.459], [7.587, 0.665, 24.523], [7.258, 9.415, 22.709], [3.357, 1.686, 17.848], [7.947, 9.744, 17.21], [8.617, 6.898, 20.128], [10.027, 0.67, 24.472], [4.73, 9.422, 22.513], [4.245, 5.425, 15.28], [1.321, 2.612, 20.123], [0.896, 4.165, 22.998], [2.336, 4.164, 24.524], [4.777, 7.67, 24.471], [8.732, 5.915, 24.098], [6.818, 3.192, 16.367], [7.586, 4.165, 24.527], [2.009, 2.415, 22.71], [10.439, 0.169, 19.152], [4.841, 9.028, 19.623], [5.234, 2.626, 18.211], [8.307, 2.265, 20.596], [4.461, 8.348, 17.739], [2.337, 0.664, 24.524], [8.101, 0.266, 14.915], [6.756, 9.315, 18.919], [6.61, 5.909, 16.254], [7.259, 2.416, 22.711], [3.481, 5.914, 24.099], [3.482, 9.414, 24.098], [6.146, 4.167, 22.999], [2.775, 3.312, 16.817], [10.033, 5.394, 19.618], [8.096, 8.889, 20.367], [2.009, 9.415, 22.71], [1.562, 1.178, 18.391], [3.242, 2.876, 19.723], [9.536, 2.886, 15.981], [9.198, 9.044, 18.691], [8.856, 0.276, 20.516], [6.012, 3.967, 20.865], [8.024, 9.094, 12.757], [0.715, 4.3, 20.927], [5.004, 2.286, 20.395], [0.895, 0.665, 22.999], [8.732, 2.416, 24.1], [10.027, 4.17, 24.468], [9.981, 2.422, 22.514], [8.446, 4.365, 20.385], [7.587, 7.665, 24.524], [0.896, 7.665, 22.996], [8.732, 9.415, 24.099], [2.336, 7.664, 24.522], [9.98, 9.424, 22.512], [9.98, 5.924, 22.513], [6.853, 5.788, 20.297], [1.033, 0.851, 20.928], [6.244, 7.78, 20.862], [4.801, 6.414, 16.964], [2.009, 5.914, 22.71], [3.006, 9.163, 16.377], [6.146, 7.665, 22.998], [6.434, 0.992, 20.908], [6.146, 0.665, 22.998], [4.247, 0.406, 19.438], [7.259, 5.914, 22.712], [10.028, 7.67, 24.469], [9.608, 0.383, 17.126], [3.482, 2.414, 24.1], [4.731, 2.421, 22.516], [4.776, 4.169, 24.471], [4.777, 0.667, 24.47], [4.73, 5.924, 22.514], [2.017, 4.576, 17.235], [9.478, 1.261, 15.596], [1.102, 5.053, 16.097], [7.546, 2.43, 18.71], [6.573, 0.821, 17.068], [3.097, 8.03, 19.999], [3.012, 5.663, 17.651], [9.942, 2.25, 19.449], [7.105, 4.509, 15.228], [1.7, 8.074, 19.365], [9.588, 9.332, 10.746], [4.221, 8.073, 15.252], [0.914, 10.324, 13.769], [1.053, 4.184, 18.4], [1.054, 6.706, 19.447], [0.82, 9.029, 20.137], [1.75, 8.596, 17.89], [3.73, 4.859, 12.723], [9.929, 4.489, 16.246], [8.738, 5.284, 15.188], [6.596, 2.26, 17.536], [5.8, 5.991, 18.71], [8.264, 6.466, 16.475], [9.285, 5.536, 17.654]]}, "structure_after_r2SCAN": {"cell_angstrom": [10.5, 10.5, 30.0], "elements": "O Si O Si O O O Si Si Si Si O O O O O O O Si O O O O O O O O Si Si O O O Si Si Si Si O O O O O Si O Si Si O O Si O O O Si Si Si O O Si O O O O O O O O O O Si Si O O Si O O O Hf Hf O O O O Hf Hf O O Hf O O O Hf Hf O Hf O O O O O O Hf Hf Hf O Hf Hf O O O O O O O O O Hf Hf Hf O O O O Hf Hf O O O Hf O O Hf O Hf Hf O Hf O O O O Hf O O O O P Al O O O O O O Al P O O P O O O O O Al O P O Al O", "tags": "000111001000100001110011001000101100001100001110000111111100111110111110122111221122221221111121112222111211111111122221222222111121212122122222111111111111111111111111", "positions_angstrom": [[5.39, 8.342, 6.107], [2.246, 3.444, 6.191], [2.34, 6.485, 8.175], [3.596, 9.102, 11.08], [9.077, 5.131, 10.931], [5.747, 9.754, 13.804], [1.194, 2.421, 5.473], [0.856, 8.887, 6.689], [8.909, 4.014, 9.78], [4.861, 2.137, 6.805], [2.404, 6.354, 6.546], [0.125, 1.775, 7.798], [9.88, 7.149, 12.217], [1.341, 10.381, 6.252], [5.27, 7.155, 8.422], [6.27, 3.005, 6.817], [5.158, 4.375, 8.666], [2.411, 2.601, 12.249], [2.181, 1.271, 11.334], [5.27, 7.018, 13.268], [3.773, 2.955, 5.898], [7.704, 4.504, 8.701], [7.854, 8.593, 16.142], [1.228, 0.341, 12.282], [3.962, 6.274, 6.177], [1.108, 8.76, 8.287], [3.327, 3.791, 10.282], [6.443, 4.4, 7.67], [5.823, 9.786, 6.721], [7.312, 9.922, 6.132], [7.263, 0.298, 10.285], [1.628, 7.661, 5.951], [4.704, 5.521, 13.731], [7.073, 1.736, 10.982], [0.986, 2.712, 8.778], [5.941, 8.342, 9.278], [6.418, 5.698, 6.678], [5.719, 9.681, 8.349], [3.352, 0.223, 10.898], [2.507, 8.157, 10.334], [4.353, 1.982, 8.356], [0.433, 1.247, 6.295], [5.031, 0.62, 6.247], [8.786, 10.09, 6.684], [9.372, 8.684, 12.231], [5.074, 8.641, 10.603], [3.541, 8.852, 12.67], [1.553, 7.498, 9.188], [9.752, 8.802, 6.421], [9.444, 0.815, 5.833], [1.853, 4.984, 5.856], [2.623, 4.153, 11.733], [10.436, 5.965, 11.232], [4.735, 8.474, 13.703], [10.307, 9.292, 13.418], [0.098, 1.125, 14.347], [7.187, 10.453, 13.5], [5.695, 2.497, 10.563], [0.121, 3.906, 9.426], [8.699, 10.322, 8.3], [7.522, 8.27, 9.586], [5.993, 4.547, 13.753], [1.835, 9.849, 14.571], [0.337, 6.73, 9.862], [1.472, 1.727, 9.966], [2.088, 3.343, 7.79], [1.221, 5.037, 11.69], [8.308, 9.712, 9.731], [4.604, 3.126, 9.52], [8.343, 2.656, 10.488], [7.072, 1.298, 12.551], [5.295, 6.881, 6.821], [3.378, 0.835, 16.255], [7.084, 1.248, 24.331], [6.755, 9.998, 22.518], [2.97, 2.173, 17.598], [7.632, 10.246, 17.072], [8.268, 7.484, 19.931], [9.524, 1.253, 24.28], [4.227, 10.004, 22.321], [4.032, 5.648, 15.182], [1.012, 3.206, 19.921], [0.393, 4.748, 22.806], [1.833, 4.747, 24.333], [4.274, 8.252, 24.28], [8.229, 6.498, 23.906], [6.917, 3.718, 16.433], [7.083, 4.748, 24.335], [1.506, 2.998, 22.519], [10.057, 0.779, 19.003], [4.519, 9.64, 19.499], [4.806, 3.244, 17.737], [8.033, 2.871, 20.513], [4.248, 8.776, 17.653], [1.834, 1.247, 24.332], [7.936, 0.538, 14.829], [6.424, 9.899, 18.758], [6.374, 6.313, 16.023], [6.756, 2.999, 22.519], [2.978, 6.497, 23.908], [2.979, 9.996, 23.906], [5.643, 4.749, 22.808], [2.378, 3.816, 16.591], [9.68, 5.971, 19.407], [7.722, 9.474, 20.236], [1.506, 9.998, 22.518], [1.17, 1.783, 18.219], [2.936, 3.372, 19.503], [9.45, 3.343, 15.492], [8.862, 9.631, 18.577], [8.435, 0.892, 20.342], [5.593, 4.587, 20.702], [7.925, 9.18, 12.751], [0.302, 4.862, 20.729], [4.767, 2.868, 20.053], [0.392, 1.248, 22.807], [8.229, 2.998, 23.908], [9.524, 4.753, 24.277], [9.478, 3.005, 22.322], [8.07, 4.945, 20.163], [7.084, 8.248, 24.332], [0.393, 8.248, 22.804], [8.229, 9.998, 23.907], [1.833, 8.246, 24.331], [9.477, 10.007, 22.321], [9.477, 6.507, 22.321], [6.513, 6.353, 20.151], [0.571, 1.48, 20.744], [5.857, 8.351, 20.67], [4.576, 6.796, 16.794], [1.506, 6.497, 22.518], [2.883, 9.52, 16.295], [5.643, 8.248, 22.807], [5.868, 1.397, 20.782], [5.642, 1.247, 22.806], [3.912, 0.973, 19.087], [6.756, 6.497, 22.52], [9.524, 8.253, 24.277], [9.237, 0.993, 17.017], [2.978, 2.997, 23.908], [4.228, 3.004, 22.324], [4.273, 4.752, 24.279], [4.274, 1.25, 24.279], [4.227, 6.507, 22.323], [1.716, 5.11, 17.044], [9.284, 1.669, 15.401], [0.822, 5.636, 15.91], [6.8, 2.856, 18.841], [6.275, 1.36, 16.878], [2.776, 8.612, 19.826], [2.737, 6.167, 17.469], [9.541, 2.896, 19.252], [6.976, 4.888, 15.104], [1.386, 8.651, 19.185], [9.537, 9.394, 10.76], [4.113, 8.317, 15.208], [0.77, 10.446, 13.705], [0.755, 4.756, 18.222], [0.695, 7.305, 19.315], [0.538, 9.668, 19.908], [1.479, 9.093, 17.687], [3.64, 4.99, 12.62], [9.704, 4.94, 15.993], [8.524, 5.779, 14.977], [6.241, 2.775, 17.395], [5.582, 6.418, 18.496], [7.999, 6.921, 16.285], [9.009, 5.968, 17.432]]}, "run_times": ["melt and quench of 2 cells with the learned potential PET-MAD, 64 runs (168 atoms): 2,604 to 7,128 s each on 4 vCPUs (AMD EPYC, Intel Xeon).", "r²SCAN relaxation, 127 runs (168 atoms): 114 to 1,436 s each on 16 vCPUs (AMD EPYC, Intel Xeon).", "HSE06 single point, 4 runs (168 atoms): 409 to 771 s each on 16 vCPUs (AMD EPYC, Intel Xeon)."]}